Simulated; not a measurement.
{"reaction": "[WO₃(OH)]⁻ + C₃H₆O₃ ⇌ [WO₂(C₃H₄O₃)(OH)(H₂O)]⁻", "what": "Exchange of hydroxide, oxide or water for C₃H₆O₃, to give W(VI) with 1 × L-lactate, at a net charge of −1", "ligand": {"name": "L-lactate", "as_a_neutral_molecule": "C₃H₆O₃", "SMILES_without_its_movable_protons,_and_with_its_donors_numbered": "[O-:1][C@@H](C)C([O-:2])=[O:3]"}, "about": "An equilibrium in water at 25 °C and infinite dilution, of the sort that decides what wet etches, cleans and polishes dissolve and keep in solution. A complex here has one central atom, and is given in its lowest form found, with whatever number of bound waters that has. Ions and ligands are crossed to fill series, so many of these species would really precipitate, polymerise or react further, or form too slowly to be seen, and none of that is considered.", "series": ["Exchange of hydroxide, oxide or water for C₃H₆O₃, to give M(VI) with 1 × L-lactate, at a net charge of −1", "Exchange of hydroxide, oxide or water for L, with a charge of 0, to give W(VI) with 1 × L, at a net charge of −1", "Exchange of hydroxide, oxide or water for C₃H₆O₃, to give W(VI) with n × L-lactate, at a net charge of −1", "Exchange of hydroxide, oxide or water for C₃H₆O₃, to give W(VI) with 1 × L-lactate, at a net charge of q"], "method": {"solvent": "There are two models of the water, both inside a continuum. The fuller one gives each solute 12 explicit outer waters, beyond any that are bound to its centre. The other has no outer waters. The continuum has no hydrogen bonds, and hydrates small or highly charged ions too weakly, so without outer waters a reaction that neutralises charge is often too favourable by many powers of ten.", "structures": "The learned potential OrbMol-v2, with a cheap continuum and corrections from DFT, searched the number of bound waters, the donors, the protons' places, the shape and the conformation. The lowest forms were then relaxed in B3LYP-D4 by PySCF, in C-PCM water with SMD's radii, with def2-SVP on H to F, def2-TZVP on heavier atoms (less the main groups' f functions), and diffuse functions on N, chalcogens and halogens. They were ranked by their free energy in ωB97M-V, the main method, less 8 kJ/mol for each bound water, which is our estimate of its gain from outer waters. The lowest was given outer waters, as were any close second and any likely form with one or two more bound waters, which may last only among outer ones. The lowest of those was then taken, by that method and the potential's vibrations, or by DFT's own where those were in doubt. It's used in every method. The model with no outer waters uses the form from which that cluster was begun, which needn't be its own lowest. Except under its clusters, a species is described below as it is with no outer waters.", "outer_waters": "The learned potential searched about 250 arrangements of the outer waters on that form, and B3LYP-D4 relaxed the whole of the likeliest cluster in which the solute keeps its protons and ligands. Its vibrations are from one-sided differences of DFT's forces, less the potential's estimate of their anharmonic error. A solute X has the chemical potential of X(H₂O)₁₂, less that of (H₂O)₁₂ at a twelfth of the liquid's concentration. One minimum so stands for the liquid's many arrangements. Bound waters may come off as it relaxes, which leaves more than 12 outer ones, and those further ones are subtracted at water's own chemical potential. The solute's conformation isn't searched again among the waters, so it may keep an inner hydrogen bond that they would really open. A free ligand, or an ion with only water's ligands, usually has the mean of two or three independent searches. Any CCSD(T) value with outer waters is ωB97M-V's, plus what CCSD(T) changes in the reaction without them, in which each proton is for this counted as H₃O⁺ less H₂O. There is none if a species has another form among the waters.", "free_energies": "All methods share the terms for nuclear motion: a rigid rotor with B3LYP-D4's unscaled harmonic vibrations, from differences of its forces, with Grimme's free-rotor entropy for modes under about 100 cm⁻¹. Small imaginary wavenumbers, which waters' nearly free turns often give, count as real. The terms include the spin's multiplicity and the symmetry number, which for a complex and its clusters is that of its donors on the nearest ideal polyhedron, halved if it's chiral and its ligand isn't. A linear complex has the whole molecule's, if that is larger. Other forms, conformers and orbital degeneracy aren't counted. Solutes are at 1 mol/L, and water is the pure liquid.", "stand_ins": "So it searched again, with a closed-shell element standing in for the centre, for the forms and outer waters of [WO₃(OH)]⁻, and for the forms and outer waters of [WO₂(C₃H₄O₃)(OH)(H₂O)]⁻. DFT relaxed both results with the real element, and the second was taken if it was clearly lower or a new form.", "energies": "Final energies are single points by PySCF, in the def2-TZVPD basis with density fitting, in SMD's continuum of water at 25 °C, with SMD18's radii for Br and I and at least 2 Å for each metal. Elements past Kr have def2's scalar-relativistic core potentials, and there is no other relativity, no spin–orbit coupling and no counterpoise correction. The second continuum is C-PCM, with 1.2 times the van der Waals radii (1.32 Å for H, and at least 2.4 Å for metals) and no surface tensions. The values in a vacuum are on the same structures. There most ions with two or more negative charges don't bind their last electrons, which only the basis holds in. CCSD(T) is a composite estimate of its basis limit in a vacuum, with ωB97M-V's solvation energy added: Hartree–Fock in quadruple zeta, MP2's correlation extrapolated from triple and quadruple zeta (both by PySCF), and Psi4's DLPNO-CCSD(T) less its local MP2 in triple zeta, with its normal cut-offs, but for a tight one on pairs and looser ones on triples. The bases are jun-cc-pV(n+d)Z for H, B to F and Al to Cl, cc-pwCVnZ for the d block, and aug-cc-pwCVnZ less its highest diffuse shell for the heavier p block, with core potentials from Cu on. The d block's outer cores and the heavier p block's d shells are correlated, and other cores are frozen. On 14 small reactions of ours, the local approximation was 0.014 eV (0.6% of their mean size) from canonical CCSD(T) on average, and at most 0.04 eV (3%), and bound every complex a little too weakly. The local approximation can err more for a metal's oxo ions than for other species. On seven such reactions it was within 0.04 eV of canonical CCSD(T) for four, and off by 1.0, 2.2 and 2.3 powers of ten for the rest, the last being for HMnO₄'s pKa with no outer waters, which it puts at −2.0 against the canonical −4.3 (about 50% off).", "water": "With outer waters, a water molecule's chemical potential is the step from (H₂O)₁₂ to (H₂O)₁₃, by the means of about 16 searches of each. Without them, it's that of one molecule in the continuum, at 55.34 mol/L.", "properties": "Charges, spins and Wiberg's bond orders are of ωB97M-V's orbitals in SMD, in intrinsic atomic orbitals that are built on the free atoms' Hartree–Fock orbitals. The frontier levels are that calculation's too, where the lowest empty one is often a diffuse state, and the dipole is about the centre of mass.", "tests": "Of 464 species that were searched again with twice the starts, 13 came out over 14 kJ/mol lower with outer waters, which is 2.5 powers of ten in a constant, and 13 as much higher. The largest fall was 25 kJ/mol. Of 925 searches of outer waters on ions that had several, 1 ended over 25 kJ/mol above their middle one, or the lower of two. Such a stray is left out, but wouldn't be noticed in a complex with a ligand, which nearly always has only one. In 189 reactions with no outer waters, ωB97M-V/def2-QZVPPD was 2.9 kJ/mol from the main method on average (4.2% of their free energies' mean size). In 189 reactions with no outer waters, ωB97M-V by Psi4 was 0.9 kJ/mol from the main method on average (1.3% of their free energies' mean size).", "runs": "The runs below include those on rival forms, whose warnings needn't apply to the forms that are used."}, "results": [{"model": "with 12 outer waters", "equation": "[WO₃(OH)]⁻ + C₃H₆O₃ ⇌ [WO₂(C₃H₄O₃)(OH)(H₂O)]⁻", "known_error": "We found too few measured constants of this sort to check it. As a rough guide, this is the check of our binding constants. Against 553 binding constants that were measured, or follow from measured constants, ωB97M-V's values with 12 outer waters were 2.5 powers of ten off on average (50% of their mean size), with a mean error of +1.8.", "scatter": "Independent searches of one solute's outer waters scatter by about 6 kJ/mol, which here is a standard deviation of about 1.4 in the value.", "log₁₀ K of exchange": {"ωB97M-V": 10.2, "PBE0-D3(BJ)": 6.5, "r²SCAN-D4": 8.5, "CCSD(T)": 9.0}, "agreement": "The 4 methods agree in sign, and span 3.7, or 36% of ωB97M-V's value. They share the structures and the model of the water, whose errors aren't in that spread."}, {"model": "with no outer waters", "equation": "[WO₃(OH)]⁻ + C₃H₆O₃ ⇌ [WO₂(C₃H₄O₃)(OH)(H₂O)]⁻", "known_error": "We found too few measured constants of this sort to check it. As a rough guide, this is the check of our binding constants. Against 553 binding constants that were measured, or follow from measured constants, ωB97M-V's values with no outer waters were 9.3 powers of ten off on average (185% of their mean size), with a mean error of +9.3.", "log₁₀ K of exchange": {"ωB97M-V": 5.8, "PBE0-D3(BJ)": 4.5, "r²SCAN-D4": 6.4, "LC-ωPBE-D3(BJ)": 5.9, "CCSD(T)": 4.6}, "agreement": "The 5 methods agree in sign, and span 1.9, or 33% of ωB97M-V's value. They share the structures and the model of the water, whose errors aren't in that spread.", "in_another_continuum": {"ωB97M-V in C-PCM": 7.7}}], "free_energy's_parts_kJ_per_mol": {"ωB97M-V energy in a vacuum": -106.1, "ωB97M-V SMD solvation": 25.0, "B3LYP-D4 nuclear motion, with spin and symmetry": 47.8, "total with no outer waters": -33.2, "ωB97M-V change to the model with outer waters": -25.2, "total with 12 outer waters": -58.5}, "species": [{"species": "[WO₃(OH)]⁻", "spin": "singlet", "coordination_number": 4, "shape": "tetrahedral", "bonds_to_the_centre": [{"donor": "O", "B3LYP-D4_lengths_Å": [1.763, 1.764, 1.764], "ωB97M-V_bond_orders": [1.48, 1.46, 1.46]}, {"donor": "OH", "B3LYP-D4_lengths_Å": [1.92], "ωB97M-V_bond_orders": [0.77]}], "ωB97M-V_charges_e": {"W": 2.06, "O, on average": -0.88, "OH": -0.44}, "most_positive_proton": {"on": "O", "ωB97M-V_charge_e": 0.421, "B3LYP-D4_bond_length_Å": 0.972}, "ωB97M-V_levels_eV": {"highest filled": -10.281, "lowest empty": 0.87}, "ωB97M-V_dipole_D": 5.67, "ωB97M-V_SMD_solvation_energy_kJ_per_mol": -296.2, "CCSD_T1_diagnostic": 0.0234, "B3LYP-D4_zero_point_energy_kJ_per_mol": 54.7, "symmetry_number": 3, "searched": {"relaxations by the learned potential": 528, "constitutions ranked by DFT": 26, "forms that DFT began to relax": 17}, "other_forms": [{"form": "[WO₂(OH)₃]⁻", "spin": "singlet", "shape": "trigonal bipyramidal", "donors": {"O": 2, "OH": 3}, "free_energy_above_it_with_no_outer_waters_kJ_per_mol": {"ωB97M-V": 18.7, "PBE0-D3(BJ)": 23.8, "r²SCAN-D4": 16.5, "LC-ωPBE-D3(BJ)": 19.2}}, {"form": "[WO₂(OH)₃(H₂O)]⁻", "spin": "singlet", "shape": "octahedral", "donors": {"O": 2, "OH": 3, "H₂O": 1}, "free_energy_above_it_with_no_outer_waters_kJ_per_mol": {"ωB97M-V": 30.1, "PBE0-D3(BJ)": 40.4, "r²SCAN-D4": 26.9, "LC-ωPBE-D3(BJ)": 34.2}}], "forms_compared_with_outer_waters": {"about": "Each is from its own search, and as DFT left it. Their free energies are by ωB97M-V and the learned potential's vibrations, and are unsure by about 10 kJ/mol. ", "forms": [{"form": "[WO₃(OH)]⁻", "spin": "singlet", "shape": "tetrahedral", "donors": {"O": 3, "OH": 1}, "free_energy_kJ_per_mol": 0}, {"form": "[WO₂(OH)₃(H₂O)]⁻", "spin": "singlet", "shape": "octahedral", "donors": {"O": 2, "OH": 3, "H₂O": 1}, "free_energy_kJ_per_mol": 12}]}, "its_clusters_with_outer_waters": [{"hydrogen_bonds_given_to_the_outer_waters": 1, "hydrogen_bonds_taken_from_them": 6, "ωB97M-V_charge_on_them_e": -0.22, "B3LYP-D4_bonds_to_the_centre_Å": {"O": [1.767, 1.769, 1.77], "OH": [1.892]}, "ωB97M-V_chemical_potential_less_that_with_no_outer_waters_kJ_per_mol": 5.7}, {"hydrogen_bonds_given_to_the_outer_waters": 1, "hydrogen_bonds_taken_from_them": 7, "ωB97M-V_charge_on_them_e": -0.25, "B3LYP-D4_bonds_to_the_centre_Å": {"O": [1.768, 1.771, 1.773], "OH": [1.878]}, "ωB97M-V_chemical_potential_less_that_with_no_outer_waters_kJ_per_mol": -3.4}]}, {"species": "C₃H₆O₃", "spin": "singlet", "the_ligands'_movable_protons_are_on": {"alcohol O": 1, "carboxyl O": 1}, "most_positive_proton": {"on": "O", "ωB97M-V_charge_e": 0.423, "B3LYP-D4_bond_length_Å": 0.983}, "ωB97M-V_most_negative_donor's_charge_e": -0.63, "ωB97M-V_levels_eV": {"highest filled": -10.341, "lowest empty": 0.957}, "ωB97M-V_dipole_D": 5.71, "ωB97M-V_SMD_solvation_energy_kJ_per_mol": -52.0, "CCSD_T1_diagnostic": 0.0137, "B3LYP-D4_zero_point_energy_kJ_per_mol": 247.4, "symmetry_number": 1, "searched": {"relaxations by the learned potential": 132, "constitutions ranked by DFT": 1, "forms that DFT began to relax": 4}, "its_clusters_with_outer_waters": [{"hydrogen_bonds_given_to_the_outer_waters": 2, "hydrogen_bonds_taken_from_them": 3, "ωB97M-V_charge_on_them_e": 0.04, "ωB97M-V_chemical_potential_less_that_with_no_outer_waters_kJ_per_mol": 10.1}, {"hydrogen_bonds_given_to_the_outer_waters": 2, "hydrogen_bonds_taken_from_them": 3, "ωB97M-V_charge_on_them_e": 0.05, "ωB97M-V_chemical_potential_less_that_with_no_outer_waters_kJ_per_mol": 19.7}, {"hydrogen_bonds_given_to_the_outer_waters": 2, "hydrogen_bonds_taken_from_them": 3, "ωB97M-V_charge_on_them_e": 0.04, "ωB97M-V_chemical_potential_less_that_with_no_outer_waters_kJ_per_mol": 4.3}]}, {"species": "[WO₂(C₃H₄O₃)(OH)(H₂O)]⁻", "spin": "singlet", "coordination_number": 6, "shape": "distorted octahedral", "opposite_each_other": ["H₂O and O", "O and carboxyl O of C₃H₄O₃", "OH and alcohol O of C₃H₄O₃"], "bonds_to_the_centre": [{"donor": "alcohol O of C₃H₄O₃", "B3LYP-D4_lengths_Å": [1.95], "ωB97M-V_bond_orders": [0.73]}, {"donor": "carboxyl O of C₃H₄O₃", "B3LYP-D4_lengths_Å": [2.172], "ωB97M-V_bond_orders": [0.35]}, {"donor": "O", "B3LYP-D4_lengths_Å": [1.741, 1.754], "ωB97M-V_bond_orders": [1.63, 1.56]}, {"donor": "OH", "B3LYP-D4_lengths_Å": [1.946], "ωB97M-V_bond_orders": [0.74]}, {"donor": "H₂O", "B3LYP-D4_lengths_Å": [2.431], "ωB97M-V_bond_orders": [0.17]}], "ωB97M-V_charges_e": {"W": 2.04, "C₃H₄O₃": -1.17, "O, on average": -0.77, "OH": -0.45, "H₂O": 0.12}, "most_positive_proton": {"on": "O", "ωB97M-V_charge_e": 0.431, "B3LYP-D4_bond_length_Å": 0.971}, "ωB97M-V_levels_eV": {"highest filled": -9.836, "lowest empty": 0.861}, "ωB97M-V_dipole_D": 8.86, "ωB97M-V_SMD_solvation_energy_kJ_per_mol": -323.3, "CCSD_T1_diagnostic": 0.02, "B3LYP-D4_zero_point_energy_kJ_per_mol": 304.8, "symmetry_number": 1, "searched": {"relaxations by the learned potential": 352, "constitutions ranked by DFT": 62, "forms that DFT began to relax": 18}, "other_forms": [{"form": "[WO₂(C₃H₄O₃)(OH)]⁻", "spin": "singlet", "shape": "trigonal bipyramidal", "donors": {"alcohol O of C₃H₄O₃": 1, "carboxyl O of C₃H₄O₃": 1, "O": 2, "OH": 1}, "free_energy_above_it_with_no_outer_waters_kJ_per_mol": {"ωB97M-V": 2.3, "PBE0-D3(BJ)": -2.4, "r²SCAN-D4": 4.6, "LC-ωPBE-D3(BJ)": -0.9}}], "B3LYP-D4_harmonic_wavenumbers_cm⁻¹": "50 70 112 136 168 172 182 193 207 232 249 252 267 276 289 336 353 408 437 554 560 582 604 650 717 776 859 872 938 954 1061 1122 1134 1297 1324 1360 1380 1437 1446 1575 1668 3013 3039 3130 3136 3750 3803 3828", "B3LYP-D4_atoms_Å": "W 0.000 0.000 0.000; O -0.853 -1.749 0.132; C -0.524 -2.866 -0.665; C -1.773 -3.515 -1.251; C 0.464 -2.412 -1.745; O 0.798 -1.166 -1.649; O 0.895 -3.184 -2.605; H 0.017 -3.604 -0.041; H -2.446 -3.828 -0.439; H -2.308 -2.808 -1.903; H -1.500 -4.405 -1.838; O -1.244 0.827 0.919; O 0.794 1.458 -1.015; O 1.326 -0.187 1.112; O -1.645 0.222 -1.777; H 0.396 1.697 -1.865; H -2.067 1.095 -1.825; H -1.321 0.039 -2.673", "its_clusters_with_outer_waters": [{"hydrogen_bonds_given_to_the_outer_waters": 3, "hydrogen_bonds_taken_from_them": 7, "ωB97M-V_charge_on_them_e": -0.15, "B3LYP-D4_bonds_to_the_centre_Å": {"alcohol O of C₃H₄O₃": [1.986], "carboxyl O of C₃H₄O₃": [2.177], "O": [1.741, 1.765], "OH": [1.916], "H₂O": [2.298]}, "ωB97M-V_chemical_potential_less_that_with_no_outer_waters_kJ_per_mol": -12.7}], "the_first_cluster's_B3LYP-D4_atoms_Å": "W 0.000 0.000 0.000; O -0.535 -1.899 -0.229; C 0.221 -2.840 -0.967; C -0.653 -3.660 -1.911; C 1.317 -2.084 -1.711; O 1.363 -0.832 -1.481; O 2.118 -2.665 -2.477; H 0.741 -3.517 -0.262; H -1.404 -4.219 -1.336; H -1.167 -3.004 -2.629; H -0.034 -4.381 -2.464; O -1.513 0.492 0.765; O 0.759 1.645 -0.623; O 1.100 -0.212 1.332; O -1.171 0.216 -1.965; H 0.496 2.092 -1.481; H -2.053 -0.220 -2.050; H -0.718 0.192 -2.843; O -3.685 -0.814 -1.959; H -3.619 -1.523 -1.270; H -4.081 -1.225 -2.741; O 4.451 -1.241 -1.539; H 5.246 -1.270 -2.092; H 3.756 -1.685 -2.066; O 0.113 0.487 -4.333; H -0.411 0.406 -5.143; H 0.942 -0.036 -4.492; O 3.037 -5.090 -1.527; H 2.295 -5.604 -1.172; H 2.620 -4.305 -1.948; O -2.503 3.481 -2.267; H -3.090 3.538 -3.036; H -2.928 2.812 -1.671; O 4.297 -3.374 0.375; H 3.866 -4.034 -0.210; H 4.419 -2.597 -0.208; O 2.407 -0.948 -4.674; H 2.406 -1.476 -5.487; H 2.392 -1.605 -3.943; O -3.663 1.650 -0.564; H -3.882 0.876 -1.123; H -2.907 1.314 -0.029; O 0.124 2.904 -2.886; H 0.138 2.147 -3.510; H -0.833 3.095 -2.729; O -3.166 -2.494 0.109; H -2.190 -2.342 0.027; H -3.285 -3.452 0.019; O 3.612 1.438 -0.900; H 2.637 1.455 -0.810; H 3.835 0.513 -1.134; O -3.397 -0.814 2.362; H -2.724 -0.240 1.939; H -3.485 -1.531 1.702"}], "run_times": ["a search by a learned potential (OrbMol-v2, with a cheap continuum), with single points by B3LYP-D4 in C-PCM water in PySCF, 3 runs (3 to 15 atoms): 18 to 73 s each on 8 vCPUs (AMD EPYC, Intel Xeon).", "relaxation of the likeliest forms by B3LYP-D4 in C-PCM water, in PySCF, 3 runs (3 to 12 atoms): 17 to 184 s each on 4 vCPUs (AMD EPYC).", "a search by a learned potential (OrbMol-v2, with a cheap continuum), with single points and forces by B3LYP-D4 in C-PCM water in PySCF, 2 runs (15 to 24 atoms): 215 to 583 s each on 8 vCPUs (AMD EPYC, Intel Xeon).", "relaxation of the likeliest forms by B3LYP-D4 in C-PCM water, in PySCF, 5 runs (12 to 18 atoms): 144 to 719 s each on 8 vCPUs (AMD EPYC, Intel Xeon).", "a search by a learned potential (OrbMol-v2, with a cheap continuum and a closed-shell stand-in for the centre), with single points by B3LYP-D4 in C-PCM water in PySCF (15 atoms): 76 s on 8 vCPUs (AMD EPYC).", "a search by a learned potential (OrbMol-v2, with a cheap continuum and a closed-shell stand-in for the centre), with single points and forces by B3LYP-D4 in C-PCM water in PySCF, 2 runs (15 to 24 atoms): 191 to 817 s each on 8 vCPUs (AMD EPYC, Intel Xeon).", "vibrations by B3LYP-D4 in C-PCM water, in PySCF, 5 runs (3 to 12 atoms): 5 to 345 s each on 4 vCPUs (AMD EPYC).", "def2-TZVPD single points in PySCF, in four functionals in SMD water, and in ωB97M-V also in C-PCM and a vacuum, 14 runs (3 to 18 atoms): 11 to 604 s each on 4 vCPUs (AMD EPYC, Intel Xeon).", "a search for forms with more bound waters by a learned potential (OrbMol-v2, with a cheap continuum), with single points by B3LYP-D4 in C-PCM water in PySCF, 2 runs (15 to 21 atoms): 35 to 47 s each on 8 vCPUs (AMD EPYC, Intel Xeon).", "a search of outer waters by a learned potential (OrbMol-v2, with a cheap continuum), 8 runs (42 to 54 atoms): 484 to 1,260 s each on 32 vCPUs (AMD EPYC, Intel Xeon).", "relaxation with outer waters by B3LYP-D4 in C-PCM water, in PySCF, 13 runs (42 to 54 atoms): 517 to 1,474 s each on 16 vCPUs (AMD EPYC, Intel Xeon).", "a search of outer waters by a learned potential (OrbMol-v2, with a cheap continuum), with a closed-shell stand-in for the centre, 5 runs (42 to 54 atoms): 504 to 1,526 s each on 32 vCPUs (AMD EPYC, Intel Xeon).", "def2-TZVPD single points in PySCF, in three functionals in SMD water, 7 runs (42 to 48 atoms): 573 to 1,186 s each on 16 vCPUs (AMD EPYC, Intel Xeon).", "vibrations with outer waters by B3LYP-D4 in C-PCM water, in PySCF, 7 runs (42 to 54 atoms): 1,603 to 3,297 s each on 32 vCPUs (AMD EPYC, Intel Xeon).", "vibrations by B3LYP-D4 in C-PCM water, in PySCF, 2 runs (15 to 18 atoms): 224 to 260 s each on 16 vCPUs (AMD EPYC).", "def2-TZVPD single points in PySCF, in three functionals in SMD water (54 atoms): 906 s on 32 vCPUs (Intel Xeon)."]}